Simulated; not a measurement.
{"formula": "Rb3KRu2O8", "space_group": "P-3m1", "property": "effective masses", "method": {"name": "r²SCAN without spin–orbit coupling or phonons, as the bare bands' conductivity masses, averaged over each edge's carriers at 300 K", "program": "The DFT code and BoltzTraP2 26.3.1"}, "notes": ["A carrier's mass is the harmonic mean over directions.", "The distance to the next band is the least at one k-point, among the states within 0.1 eV of the edge.", "The masses are averaged over magnetic domains.", "The moments are held in their order, which a real crystal may have lost at 300 K. Another order, even of nearly the same energy, can halve or double a heavy mass.", "The remaining notes are on the crystal's structure and ground state.", "r²SCAN can choose the wrong magnetic order, or give one to a crystal that really has none."], "caution": "Some of these results are doubtful; see the notes after them.", "values": {"electron_mass_mₑ": 11, "electron_masses_by_direction_mₑ": {"in the ab plane": 8.4, "along c": 25}, "electron_density_of_states_mass_mₑ": 8.8, "effective_density_of_conduction_states_at_300_K_per_cm3": 6.6e+20, "distance_to_the_next_conduction_band_of_its_spin_eV": 0.01, "hole_mass_mₑ": 23, "hole_masses_by_direction_mₑ": {"in the ab plane": 19, "along c": 44}, "hole_density_of_states_mass_mₑ": 16, "effective_density_of_valence_states_at_300_K_per_cm3": 1.6e+21, "distance_to_the_next_valence_band_of_its_spin_eV": 0.0}, "structure": {"cell": {"a": 6.249, "c": 8.082}, "sites": [["Rb", "1a", 0, 0, 0], ["Rb", "2d", "1/3", "2/3", 0.3466], ["K", "1b", 0, 0, 0.5], ["Ru", "2d", "1/3", "2/3", 0.7971], ["O", "2d", "1/3", "2/3", 0.0129], ["O", "6i", 0.1823, 0.8177, 0.7102]], "relaxed_in": "r²SCAN", "starting_structure": "a calculated one from the Alexandria database"}, "ground_state": {"method": "r²SCAN", "program": "dft", "energy_above_hull_meV_per_atom": 8, "magnetic_order": "antiferromagnetic"}, "notes_on_the_results": {"notes": ["The gap of these bands, 1.30 eV, is well under HSE06's, 2.63, so their edges may be other states than the real ones, or have other shapes.", "The magnetic cell is twice as large as the crystal's primitive cell. That folds the bands, so the next band can be the same one, brought from another wavevector.", "The remaining notes are on the crystal's structure and ground state.", "Without a U, the gap in r²SCAN of a compound with moments on an open d shell can be several times too narrow.", "The ground state leaves out spin–orbit coupling, which is strong on Ru, and can change or remove the moments, and with them the order and any gap."], "on_the_method": {"known_error": "We have no test on magnets or on bands as narrow as its electrons' and holes', whose masses depend strongly on the functional, and whose real carriers often hop as small polarons."}}, "run_times": {"this_property": ["r²SCAN single point with band energies, 5 runs (28 atoms, 72 k-points, spin-polarised): from 24 s (bands at 1 k-point) to 5.2 min (bands at 320 k-points) on 16 vCPUs (Intel Xeon), summing to 13 min.", "BoltzTraP2, band interpolation and Boltzmann transport (28 atoms, 16 bands, 204 irreducible k-points): 6 s on 4 vCPUs (AMD EPYC).", "Together these used 3.4 vCPU-hours."]}}